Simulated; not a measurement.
{"formula": "Mo2BC", "space_group": "Cmcm", "property": "relaxed structure and ground state", "method": {"name": "BLYP", "program": "dft", "in_general": "The crystal is relaxed with density functional theory in a plane-wave PAW code, using BLYP, a GGA functional, with spin. DFT starts from a learned potential's guess (PET-MAD or PET-OMat) where that lies near the starting structure, and from the starting structure too where the guess goes far. A few collinear magnetic orders are tried wherever a moment survives, and the relaxation keeps the starting symmetry unless such an order lowers it. All this is at 0 K, for perfectly ordered crystals, without zero-point energy, spin–orbit coupling, a Hubbard U or long-range dispersion forces."}, "structure": {"cell": {"a": 3.148, "b": 17.771, "c": 3.096}, "sites": [["Mo", "4c", 0, 0.0721, 0.25], ["Mo", "4c", 0, 0.314, 0.25], ["B", "4c", 0, 0.4732, 0.25], ["C", "4c", 0, 0.1907, 0.25]], "relaxed_in": "BLYP", "starting_structure": "a calculated one from the Materials Project", "before_relaxation": {"space_group": "Cmcm", "cell": {"a": 3.115, "b": 17.541, "c": 3.077}, "sites": [["Mo", "4c", 0, 0.0719, 0.25], ["Mo", "4c", 0, 0.3145, 0.25], ["B", "4c", 0, 0.4721, 0.25], ["C", "4c", 0, 0.1912, 0.25]]}}, "values": {"volume_Å3_per_atom": 10.83, "density_g_per_cm3": 8.23, "formation_energy_eV_per_atom": -0.147, "band_gap_eV": 0.0, "magnetic_order": "none"}, "notes_on_the_results": {"notes": ["Relaxed Mo₂BC: space group Cmcm, 8 atoms in the primitive cell, 10.83 Å³ per atom, 8.23 g/cm³", "Neighbours: Mo1 has 1 C at 2.11 Å, 6 B (4 at 2.35 and 2 at 2.36 Å) and 10 Mo at 2.99 to 3.15 Å. Mo2 has 5 C (1 at 2.19 and 4 at 2.21 Å), 1 B at 2.83 Å and 12 Mo at 3.00 to 3.17 Å [MoC₅B octahedron, uneven bonds]. B has 2 B at 1.82 Å (117° apart) and 7 Mo (4 at 2.35, 2 at 2.36 and 1 at 2.83 Å). C has 6 Mo (1 at 2.11, 1 at 2.19 and 4 at 2.21 Å).", "Formation energy: −0.147 eV per atom, from bcc Mo (space group Im-3m), α-rhombohedral B (space group R-3m) and graphite (space group P6_3/mmc).", "Magnetism: no moments. No lower state came from starting with parallel or opposed spins.", "Band gap (BLYP): none, so it is a metal. The density of states at the Fermi level, averaged over about 0.1 eV, is 0.39 per eV per atom."]}, "run_times": {"this_calculation": ["BLYP single point, 10 runs: from 4 s (8 atoms, 480 k-points, light settings) to 14 s (16 atoms, 192 k-points, spin-polarised, light settings) on 4 vCPUs (AMD EPYC), summing to 82 s.", "BLYP single point, 3 runs (16 atoms, spin-polarised, light settings): from 5 s (196 k-points) to 9 s (240 k-points) on 16 vCPUs (AMD EPYC), summing to 21 s.", "BLYP relaxation (8 atoms, 560 k-points, 6 steps): 10 s on 4 vCPUs (AMD EPYC).", "BLYP relaxation (8 atoms, 1,056 k-points, 4 steps): 5 s on 16 vCPUs (AMD EPYC).", "BLYP single point with band energies (8 atoms, 560 k-points, bands at 418 k-points): 9 s on 4 vCPUs (AMD EPYC).", "Together these used 14 vCPU-minutes."]}}